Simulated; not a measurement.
{"formula": "VFe3", "space_group": "Fm-3m", "property": "optical response and colour of a metal", "method": {"name": "r²SCAN", "program": "our DFT code", "known_error": "In our tests on 21 metals, its reflectance near 633 nm missed the measured one by 4 percentage points in the median, but by 19 to 28 in copper, TiN and AuAl₂, and in an earlier test by 38 in VN."}, "notes": ["The spectrum is that of independent particles, without local fields or spin–orbit coupling. The free electrons' damping isn't calculated, but taken as 0.1 eV. The transitions between bands are smeared by 0.1 eV, and their lifetimes, which would smooth peaks and dips, are left out.", "A reflectance is a flat surface's at normal incidence, and the colour is that of its mirror reflection in daylight. They and ε are means over polarisations. The film is free-standing and has that mean ε, and the sunlight is AM1.5G. The sphere is far smaller than the wavelength, and a value for a range is a mean over photon energy. The dip is the lowest clear local minimum from 390 to 750 nm, and its place is only rough.", "These are the figures of the magnetic order that is given, and can change much with that order. The plasma energy and colour can be far off if the moments are false.", "The lowest plasmon is taken as the first energy at which ε₁ rises through zero with an ε₂ under 2, or under 5 if that zero is sharp. The strongest peak of energy loss can lie far higher. Over 8 eV ε₁ often grazes zero, so the plasmon can be many eV wide, and another zero could have counted. Its energy hasn't been tested against measurement.", "The remaining notes are on the crystal's structure and ground state.", "r²SCAN puts the magnetic metals Cr, Fe and Co too low in energy beside many of their compounds, so one that has been made can seem unstable, most of all where that element is among its competing phases.", "r²SCAN can give a metal moments that are too large, or that the real one lacks, and can choose the wrong order."], "caution": "The crystal's structure or ground state is in some doubt; see the notes after the results.", "structure": {"cell": {"a": 5.783}, "sites": [["V", "4a", 0, 0, 0], ["Fe", "4b", 0.5, 0.5, 0.5], ["Fe", "8c", 0.25, 0.25, 0.25]], "relaxed_in": "r²SCAN", "starting_structure": "a calculated one from the Open Quantum Materials Database"}, "values": {"unscreened_plasma_energy_of_free_electrons_eV": 5.43, "lowest_plasmon_eV": 15.31, "interband_onset_eV": null, "reflectance_percent": {"450 nm": 52, "550 nm": 57, "633 nm": 50, "650 nm": 49}, "permittivity_at_633_nm": {"ε1": 11, "ε2": 21}, "dip_in_reflectance": {"wavelength_nm": 670, "reflectance_percent": 49}, "interband_ε2": {"0.5 eV": 38, "0.75 eV": 33, "1 eV": 27, "1.25 eV": 22, "1.5 eV": 19, "2 eV": 22, "3 eV": 24, "5 eV": 6.9}, "colour_CIELAB": {"L*": 79, "a*": -5, "b*": 2, "C*": 5}, "sunlight_absorbed_by_an_opaque_piece_percent": 42, "daylight_through_a_10_nm_film_percent": 16, "absorption_of_a_small_sphere_in_water_um2_per_um3": {"400 to 700 nm": 9.6, "700 to 1350 nm": 5.9}, "mean_interband_ε2_from_800_to_2500_nm": 27}, "ground_state": {"method": "r²SCAN", "program": "our DFT code", "energy_above_hull_meV_per_atom": 12, "magnetic_order": "ferrimagnetic"}, "repeats": [{"of": "a metal's optical spectrum", "report": ["Where the record gives no value, any figure that this repeat has for it isn't a value either.", "Optical spectrum by independent particles, in VASP with r²SCAN, on the structure that r²SCAN relaxed in our DFT code, without local fields or spin–orbit coupling. It takes from our DFT code what the highest bands add to ε₁. The free electrons' damping isn't calculated, but taken as 0.1 eV. VASP smears the transitions by 0.17 eV, against 0.1 in our DFT code, so more of the lowest ones' absorption can show at 0.5 eV.", "The free electrons' plasma energy is 5.31 eV. The mean ε₁ first rises through zero at 1.41 eV, but with an ε₂ of 22 that is too damped to count as a plasmon. The lowest zero that is sharp, or has little loss, is the plasmon at 12.40 eV.", "The transitions between bands give a mean ε₂ of 44 at 0.5 eV, 27 at 1 eV, 23 at 2 eV, 24 at 3 eV and 7.0 at 5 eV. Up to 8 eV, it has peaks of 27 at 2.2 eV, 29 at 3.4 eV and 5.5 at 7.6 eV. It is already over 1 at 0.3 eV, the lowest energy that is looked at, so no onset is given. A clear window, in which it stays under 1 just above the plasmon, is looked for only where the plasmon lies under 5 eV.", "At 633 nm (1.96 eV) the mean ε is 10 + 22i, which carries no surface plasmon at this wavelength, so that the quality −ε₁/ε₂ counts as 0, and a flat surface reflects 51%, as a mean over polarisations.", "It reflects 52% at 450 nm, 56% at 550 nm and 50% at 650 nm, with a dip to 49% at 689 nm. In daylight that is a lightness L* of 79, with a* = −3 (red is positive and green negative) and b* = 2 (yellow is positive and blue negative), for a chroma of 4.", "An opaque piece absorbs 42% of sunlight (AM1.5G), and a free film 10 nm thick would pass 17% of daylight.", "A sphere of it in water, far smaller than the wavelength, has a cross-section for absorption, in μm² for each μm³, of 9.8 from 400 to 700 nm and 5.8 from 700 to 1350 nm, as means over photon energy. It has no strong, clear peak between 0.5 and 5 eV, but rises to 54 by 5 eV. The sphere's plasmon needs ε₁ near −3.5 and a small ε₂.", "From 800 to 2500 nm the transitions between bands give a mean ε₂ of 28. Within that range their ε₂ is 44 at 0.5 eV, 32 at 0.75 eV, 27 at 1 eV, 22 at 1.25 eV and 20 at 1.5 eV.", "These values are from the mean of the spectra on several k-meshes, whose plasma energies are 5.3, 5.3 and 5.3 eV."]}], "notes_on_the_results": {"notes": ["The mean ε₁ first rises through zero at 1.41 eV, but with an ε₂ of 21 that is too damped to count as a plasmon. The lowest zero that is sharp, or has little loss, is the plasmon at 15.31 eV.", "Up to 8 eV, the mean ε₂ of the transitions between bands has local peaks of 28 at 2.2 eV, 30 at 3.4 eV and 6.0 at 7.6 eV. It is already over 1 at 0.3 eV, the lowest energy that is looked at, so no onset is given. A clear window, in which it stays under 1 just above the plasmon, is looked for only where the plasmon lies under 5 eV.", "The absorption of a small sphere of it in water has no strong, clear peak between 0.5 and 5 eV, but rises to 54 μm² per μm³ by 5 eV. The sphere's plasmon needs ε₁ near −3.5 and a small ε₂.", "The remaining notes are on the crystal's structure and ground state.", "The crystal lies 12 meV per atom above another structure of this formula, one from our own calculations in space group Immm."]}, "run_times": {"this_property": ["Our DFT code, r²SCAN single point with independent-particle optics (4 atoms, 16×16×16 k-mesh, 72 bands, k·p interpolation between the k-points, spin-polarised): 69 s on 4 vCPUs (AMD EPYC)."]}}